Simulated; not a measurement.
{"formula": "N2O4", "space_group": "Im-3", "property": "electric field gradients and quadrupole couplings", "method": {"name": "r²SCAN+rVV10", "program": "dft", "known_error": "In our tests on 74 crystals, 83 quadrupole couplings of various elements lay typically 10% from the measured ones, and within 25% four times in five, though small ones can be far off."}, "notes": ["The gradients are for atoms at rest. Vzz is the tensor's principal value of largest size. A coupling is the size of eQVzz/h, for the isotope's tabulated quadrupole moment Q (Stone, IAEA, INDC(NDS)-0833, 2021).", "The remaining notes are on the crystal's structure and ground state.", "In a crystal of molecules, the gap in r²SCAN+rVV10 was typically 35 to 45% narrower than by G₀W₀ in our tests."], "structure": {"cell": {"a": 7.6}, "sites": [["N", "12d", 0.3821, 0, 0], ["O", "24g", 0, 0.144, 0.3219]], "relaxed_in": "r²SCAN+rVV10", "starting_structure": "a measured one from the Crystallography Open Database"}, "values": {"sites": {"N": {"Vzz_1e21_V_per_m2": -3.06, "asymmetry": 0.23, "Vzz_axis": "along ⟨100⟩", "isotope": "14N", "quadrupole_coupling_size_MHz": 1.51, "highest_NQR_line_MHz": 1.22}, "O": {"Vzz_1e21_V_per_m2": -18.3, "asymmetry": 0.75, "isotope": "17O", "quadrupole_coupling_size_MHz": 11.3, "highest_NQR_line_MHz": 3.12}}}, "ground_state": {"method": "r²SCAN+rVV10", "program": "dft", "energy_above_hull_meV_per_atom": 0, "magnetic_order": "none"}, "notes_on_the_results": {"notes": ["By Löwdin's projections, N's p orbital along the axis of Vzz holds 1.17 electrons, and the two across it 1.02 each on average. These counts move charge from anions to cations, so they compare only between sites with like neighbours, and to about 0.03 electron. In our tests an imbalance of under 0.2 electron followed the gradient poorly.", "The remaining notes are on the crystal's structure and ground state.", "Its volume ends 6% smaller than in the measured structure from which it began. The calculation leaves out thermal and zero-point expansion."]}, "run_times": {"this_property": ["r²SCAN+rVV10 single point with electric field gradients (18 atoms, 6×6×6 k-mesh): 15 s on 4 vCPUs (Intel Xeon).", "r²SCAN+rVV10 single point (18 atoms, 6×6×6 k-mesh): 14 s on 4 vCPUs (Intel Xeon).", "Together these used 1.9 vCPU-minutes."]}}